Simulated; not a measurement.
{"subject": "Diffusion of one Pt adatom at a close-packed step of Cu(100)", "series": ["Adatoms at a close-packed step of Cu(100), in which the adatom changes", "Pt adatoms at a close-packed step of metals' fcc (100) faces, in which the substrate's metal changes"], "substrate": "The cell has Cu₈₀ and one adatom, in 10.07 × 11.54 Å at 84°, and is 22.9 Å high. It was cut from the fcc crystal (a = 3.561 Å in r²SCAN+rVV10), with close-packed rows along x, and its lowest 40 atoms are held. The slab is the vicinal (9 1 1) face, whose straight steps have no kinks and lie only four or five rows apart. The clean slab was relaxed in each semilocal method, also from one random shake, which found nothing lower by over 0.02 eV. No other reconstruction was tried, whatever the real face does.", "method": {"r²SCAN+rVV10": "Plane-wave PAW in the DFT code, with a cutoff of 570 eV (the middle of a smooth one), 3 × 3 k-points centred on Γ, Gaussian smearing of 0.15 eV extrapolated to zero, and a dipole correction. Sites and saddles were run without spin, unless a test of each found a lower magnetic state. Each site and saddle is converged to 0.03 eV/Å on DFT's own forces, and each saddle's DFT curvature along its path is negative or nearly zero, unless a doubt says otherwise. Forces had an SCF tolerance of 1e-6 eV an atom, which is looser than the default. Each energy had the default, and the program's search for lower electronic states.", "PBEsol": "Converged in the same way at its own lattice constant (+0.1%), with a cutoff of 420 eV. Its points began at r²SCAN+rVV10's, and it had no search of its own for other sites or paths.", "RPBE": "Converged in the same way at its own lattice constant (+3.2%), with a cutoff of 420 eV. Its points began at r²SCAN+rVV10's, and it had no search of its own for other sites or paths.", "search": "The learned potential PET-MAD-S v1.6.0, corrected to this case's 20 r²SCAN+rVV10 points, proposed the structures. From 19 unlike places it found 4 sites and traced 6 paths between sites, and 1 exchange with one surface atom, of which DFT followed the lowest if it came within about 0.6 eV of the hops. Every energy here is DFT's, but which sites a saddle joins, and the stability of each point in other directions, rest on that corrected potential.", "left_out": "The energies have no zero-point or thermal part, and no spin–orbit coupling. The cell is neutral, and the surface has no defects but those named."}, "known_errors": ["Against 5 measured barriers along steps, r²SCAN+rVV10's median error is 35% (0.27 eV), and against 10 measured Ehrlich–Schwoebel barriers it is 0.15 eV (120% of their mean size), with 0.68 eV the worst. PBEsol's are 39% and 136%, and RPBE's 30% and 98%. Always guessing the median measured value would err by 18% and 0.05 eV (44%), so both miss our marks. It was noticed afterwards that one measured descent probably counts from a trap at the step's brink. Counted so, r²SCAN+rVV10's median error falls to 0.10 eV (85%), which still misses. Real steps have kinks, at which descent can be easier. On flat faces, mostly of metals, r²SCAN+rVV10's barriers have a median error of 26% against 87 measurements, which misses our mark of 20%.", "Against 26 measured adsorption energies of metal atoms, nearly all on metals, r²SCAN+rVV10's median error is 26% (0.53 eV; always guessing the measured median gives 15%), and it binds too strongly in 21. That misses our mark of 10%.", "A harder search from other starts, begun on another potential, was made for 7 random cases of this sort (1 slower one had not ended, and may do worse). It changed none of 27 barriers by over 0.03 eV, and 1 more had a value in only one of the searches. Rearranged structures are only met by chance, and it met one over 0.1 eV below the usual search's lowest in none of those cases.", "In 4 random cases at steps, one more layer with a finer k-mesh and more vacuum changed barriers by a mean of 0.02 eV (4% of their mean size) and at most 0.05 eV, and adsorption energies by a mean of 0.01 eV (1% or less of their mean size) and at most 0.01 eV. It changed one case's Ehrlich–Schwoebel barriers by more, from +0.09 to -0.06 eV by a hop, and from -0.07 to -0.16 by exchange. Wider terraces weren't tried. "], "meanings": "An adsorption energy is from the clean slab and the free atom, and is negative where the atom binds. The terrace's hop runs along the step, between the first and second rows behind the edge's own. A barrier for descending counts from the lowest site at the brink, or from the terrace's if the brink has none. An Ehrlich–Schwoebel barrier is the descent's saddle less that of the terrace's hop. In an exchange the adatom takes the place of an atom of the edge, and pushes it out to the step's foot. Exchange on the terrace and along the foot isn't covered, though on some (100) faces it is the terrace's easier move.", "energies_eV": {"barrier for hopping on the terrace": {"r²SCAN+rVV10": 1.024, "PBEsol": 1.026, "RPBE": 0.913}, "barrier for hopping along the step's foot": {"r²SCAN+rVV10": 0.513, "PBEsol": 0.513, "RPBE": 0.439}, "barrier for descending by a hop": {"r²SCAN+rVV10": 1.591, "PBEsol": 1.585, "RPBE": 1.321}, "Ehrlich–Schwoebel barrier, by a hop": {"r²SCAN+rVV10": 0.563, "PBEsol": 0.544, "RPBE": 0.389}, "barrier for descending by exchange": {"r²SCAN+rVV10": 0.58, "PBEsol": 0.591, "RPBE": 0.558}, "Ehrlich–Schwoebel barrier, by exchange": {"r²SCAN+rVV10": -0.447, "PBEsol": -0.45, "RPBE": -0.373}, "energy at the step's foot, from the terrace": {"r²SCAN+rVV10": -0.561, "PBEsol": -0.549, "RPBE": -0.367}, "adsorption energy at the step's foot": {"r²SCAN+rVV10": -5.952, "PBEsol": -6.127, "RPBE": -4.764}}, "agreement_between_methods": ["The barrier for hopping along the step's foot spans 0.074 eV among these 3 methods, or 15% of their mean size.", "The adsorption energy at the step's foot spans 1.363 eV among these 3 methods, or 24% of their mean size.", "Of descent by a hop and descent by exchange, descent by exchange is lower in r²SCAN+rVV10, PBEsol and RPBE.", "They agree on the sign of each energy that more than one of them gives."], "rates_per_second": {"about": "At 25, 100, 250 and 400 °C, for crossing one copy of that saddle from the site that its barrier counts from, by transition-state theory with no tunnelling or recrossing. Every method takes r²SCAN+rVV10's prefactors, which treat the adatom alone, on a held slab, as a quantum harmonic oscillator. The prefactors haven't been checked against measurements, and an error of 0.1 eV in a barrier changes a rate 49-fold at 25 °C and 5.6-fold at 400 °C.", "hopping on the terrace": {"prefactor": "2.5e12, 2.5e12, 2.5e12, 2.5e12 (from vibrations of 2.8, 2.8 and 4.0 THz at the site, and 2.9 and 4.3 THz across the saddle)", "r²SCAN+rVV10": "1.3e-5, 3.8e-2, 3.5e2, 5.5e4", "PBEsol": "1.2e-5, 3.5e-2, 3.3e2, 5.3e4", "RPBE": "9.4e-4, 1.2e0, 4.1e3, 3.7e5", "fastest_over_slowest": "81, 34, 12, 7"}, "hopping along the step's foot": {"prefactor": "2.7e12, 2.7e12, 2.7e12, 2.7e12 (from vibrations of 2.6, 3.2 and 3.8 THz at the site, and 2.9 and 4.1 THz across the saddle)", "r²SCAN+rVV10": "5.7e3, 3.2e5, 3.0e7, 3.8e8", "PBEsol": "5.7e3, 3.2e5, 3.0e7, 3.8e8", "RPBE": "1.0e5, 3.1e6, 1.6e8, 1.4e9", "fastest_over_slowest": "18, 10, 5.2, 3.6"}, "descending by a hop": {"prefactor": "2.5e12, 2.5e12, 2.5e12, 2.5e12 (from vibrations of 2.8, 2.8 and 4.0 THz at the site, and 2.9 and 4.3 THz across the saddle)", "r²SCAN+rVV10": "3.3e-15, 8.3e-10, 1.2e-3, 3.1e0", "PBEsol": "4.1e-15, 1.0e-9, 1.4e-3, 3.5e0", "RPBE": "1.2e-10, 3.7e-6, 4.8e-1, 3.3e2", "fastest_over_slowest": "3.7e4, 4.4e3, 4.0e2, 1.1e2"}, "descending by exchange": {"prefactor": "2.5e12, 2.5e12, 2.5e12, 2.5e12 (assumed to be that for hopping on the terrace, so these rates may be tenfold off or more)", "r²SCAN+rVV10": "4.0e2, 3.7e4, 6.6e6, 1.2e8", "PBEsol": "2.6e2, 2.7e4, 5.1e6, 9.5e7", "RPBE": "9.4e2, 7.4e4, 1.1e7, 1.7e8", "fastest_over_slowest": "3.6, 2.8, 2.1, 1.8"}}, "sites_and_saddles_in_r²SCAN+rVV10": {"terrace site": {"nearest_neighbours_A": "4 Cu at 2.44", "distance_beyond_the_edge's_row_A": -3.73, "height_over_the_edge's_row_A": 1.71, "most_displaced_atom_of_the_slab": "Cu, by 0.09 Å", "adatom's_Bader_charge_e": -0.56, "adatom's_Hirshfeld_moment_muB": 0.0, "change_in_the_work_function_eV": 0.04, "atoms_around_the_adatom_A": "Pt 0.00 0.00 0.00; Cu 1.31 1.52 -1.39; Cu -1.31 1.52 -1.39; Cu -1.31 -1.05 -1.78; Cu 1.31 -1.05 -1.78; Cu 0.00 0.52 -3.34"}, "saddle on the terrace": {"energy_over_the_terrace_site_eV": 1.024, "nearest_neighbours_A": "2 Cu at 2.33", "distance_beyond_the_edge's_row_A": -3.7, "height_over_the_edge's_row_A": 1.83, "most_displaced_atom_of_the_slab": "Cu, by 0.19 Å", "adatom's_Bader_charge_e": -0.51, "adatom's_Hirshfeld_moment_muB": 0.0, "change_in_the_work_function_eV": 0.06, "adatom's_rough_share_of_the_motion_along_the_path": 0.9, "atoms_around_the_adatom_A": "Pt 0.00 0.00 0.00; Cu 0.00 1.64 -1.66; Cu 0.00 -1.11 -2.05; Cu 2.46 1.44 -1.48; Cu -2.47 1.45 -1.49; Cu -2.47 -1.00 -1.86; Cu 2.47 -1.01 -1.87; Cu -1.26 0.52 -3.49; Cu 1.27 0.52 -3.49"}, "site at the brink": {"energy_over_the_terrace_site_eV": -0.003, "nearest_neighbours_A": "4 Cu at 2.44", "distance_beyond_the_edge's_row_A": -1.2, "height_over_the_edge's_row_A": 1.68, "most_displaced_atom_of_the_slab": "Cu, by 0.09 Å", "adatom's_Bader_charge_e": -0.56, "adatom's_Hirshfeld_moment_muB": 0.0, "change_in_the_work_function_eV": 0.06, "atoms_around_the_adatom_A": "Pt 0.00 0.00 0.00; Cu -1.30 1.49 -1.43; Cu 1.30 1.49 -1.43; Cu -1.31 -1.08 -1.76; Cu 1.31 -1.08 -1.76; Cu 0.00 0.50 -3.31; Cu 0.00 3.03 -2.89; Cu -2.51 0.51 -3.32; Cu 2.51 0.51 -3.32; Cu 0.00 -1.98 -3.70"}, "saddle of the descent by a hop": {"energy_over_the_terrace_site_eV": 1.587, "nearest_neighbours_A": "2 Cu at 2.32", "distance_beyond_the_edge's_row_A": 0.62, "height_over_the_edge's_row_A": 1.77, "most_displaced_atom_of_the_slab": "Cu, by 0.11 Å", "adatom's_Bader_charge_e": -0.48, "adatom's_Hirshfeld_moment_muB": 0.0, "change_in_the_work_function_eV": 0.18, "adatom's_rough_share_of_the_motion_along_the_path": 0.92, "atoms_around_the_adatom_A": "Pt 0.00 0.00 0.00; Cu -1.37 -0.34 -1.84; Cu 1.37 -0.35 -1.84; Cu 0.00 1.26 -3.17; Cu -1.26 -2.80 -2.16; Cu 1.26 -2.80 -2.16; Cu 0.00 -1.26 -3.69"}, "saddle of the descent by exchange": {"energy_over_the_terrace_site_eV": 0.577, "nearest_neighbours_A": "1 Cu at 2.36, 1 Cu at 2.41, 1 Cu at 2.42, 1 Cu at 2.55, 1 Cu at 2.76", "distance_beyond_the_edge's_row_A": -0.87, "height_over_the_edge's_row_A": 1.18, "most_displaced_atom_of_the_slab": "Cu, by 1.17 Å, with its neighbours 1 Cu at 2.31, 1 Cu at 2.36, 1 Pt at 2.41, 1 Cu at 2.57 Å", "adatom's_Bader_charge_e": -0.6, "adatom's_Hirshfeld_moment_muB": 0.0, "change_in_the_work_function_eV": 0.11, "adatom's_rough_share_of_the_motion_along_the_path": 0.43, "atoms_around_the_adatom_A": "Pt 0.00 0.00 0.00; Cu -0.93 -1.67 -1.38; Cu -0.85 2.15 -0.66; Cu 1.86 1.19 -0.99; Cu 1.70 -1.41 -1.27; Cu 0.42 0.12 -2.73; Cu -2.02 0.09 -2.86; Cu -3.18 1.11 -1.01; Cu 0.53 2.63 -2.51; Cu -3.37 -1.41 -1.37; Cu 0.46 -2.38 -3.26; Cu 2.98 0.12 -2.87"}, "site at the step's foot": {"energy_over_the_terrace_site_eV": -0.561, "nearest_neighbours_A": "2 Cu at 2.47, 2 Cu at 2.49, 1 Cu at 2.51", "distance_beyond_the_edge's_row_A": 2.53, "height_over_the_edge's_row_A": 0.02, "most_displaced_atom_of_the_slab": "Cu, by 0.08 Å", "adatom's_Bader_charge_e": -0.58, "adatom's_Hirshfeld_moment_muB": 0.0, "change_in_the_work_function_eV": 0.07, "atoms_around_the_adatom_A": "Pt 0.00 0.00 0.00; Cu -1.31 -0.93 -1.87; Cu 1.32 -0.93 -1.87; Cu -1.29 1.58 -1.43; Cu 1.29 1.58 -1.42; Cu 0.00 -2.48 -0.38; Cu 0.00 0.58 -3.42; Cu -2.52 -2.48 -0.39; Cu 2.52 -2.49 -0.39"}, "saddle along the step's foot": {"energy_over_the_terrace_site_eV": -0.047, "nearest_neighbours_A": "1 Cu at 2.37, 1 Cu at 2.50, 2 Cu at 2.52", "distance_beyond_the_edge's_row_A": 2.24, "height_over_the_edge's_row_A": 0.3, "most_displaced_atom_of_the_slab": "Cu, by 0.24 Å", "adatom's_Bader_charge_e": -0.55, "adatom's_Hirshfeld_moment_muB": 0.0, "change_in_the_work_function_eV": 0.08, "adatom's_rough_share_of_the_motion_along_the_path": 0.77, "atoms_around_the_adatom_A": "Pt 0.00 0.00 0.00; Cu -0.01 -0.64 -2.28; Cu -0.01 1.86 -1.67; Cu 1.25 -2.10 -0.59; Cu -1.26 -2.10 -0.59; Cu 2.51 -0.54 -2.02; Cu -2.52 -0.55 -2.02; Cu 2.51 1.91 -1.69; Cu -2.52 1.91 -1.69; Cu 1.27 0.92 -3.67; Cu -1.28 0.92 -3.67; Cu -0.01 -3.11 -2.50"}}, "clean_surface": {"work_function_eV": {"r²SCAN+rVV10": 4.56, "PBEsol": 4.6, "RPBE": 4.28}}, "free_atom": {"moment_muB": {"r²SCAN+rVV10": 2.0, "PBEsol": 2.0, "RPBE": 2.0}, "has_fractional_occupations_in": ["PBEsol"]}, "run_times": ["r²SCAN+rVV10 relaxation of a bulk metal in the DFT code (1 atoms): 8 s on 8 vCPUs (AMD EPYC).", "r²SCAN+rVV10 relaxation of a clean slab (80 atoms): 394 s on 16 vCPUs (AMD EPYC).", "search for sites and paths on the learned potential PET-MAD-S v1.6.0 (81 atoms): 244 s on 8 vCPUs (Intel Xeon).", "r²SCAN+rVV10 single points that steer the search in the DFT code, 5 runs (81 atoms): 233 to 489 s each on 16 vCPUs (AMD EPYC, Intel Xeon, Intel Xeon 6975P-C).", "search for sites and paths on the learned potential PET-MAD-S v1.6.0, corrected to the DFT points so far, 2 runs (81 atoms): 369 to 441 s each on 8 vCPUs (AMD EPYC).", "r²SCAN+rVV10 points that settle a minimum, and its search for lower states, in the DFT code, 3 runs (81 atoms): 659 to 1,442 s each on 16 vCPUs (AMD EPYC, AMD EPYC 9755).", "r²SCAN+rVV10 points that settle a saddle, and its search for lower states, in the DFT code, 4 runs (81 atoms): 976 to 1,837 s each on 16 vCPUs (AMD EPYC, AMD EPYC 9755, Intel Xeon, Intel Xeon 6975P-C).", "r²SCAN+rVV10 single point of a clean slab, with the search for lower states, in the DFT code (80 atoms): 711 s on 16 vCPUs (AMD EPYC).", "r²SCAN+rVV10 states of a free atom in the DFT code (1 atoms): 323 s on 8 vCPUs (AMD EPYC).", "r²SCAN+rVV10 single points for the adatom's vibrations in the DFT code, 6 runs (81 atoms): 502 to 1,066 s each on 16 vCPUs (AMD EPYC 9755, Intel Xeon, Intel Xeon 6975P-C).", "PBEsol relaxation of a bulk metal in the DFT code (1 atoms): 7 s on 8 vCPUs (AMD EPYC).", "PBEsol relaxation of a clean slab, 2 runs (80 atoms): 33 to 232 s each on 16 vCPUs (AMD EPYC).", "PBEsol single point of a clean slab, with the search for lower states, in the DFT code (80 atoms): 256 s on 16 vCPUs (AMD EPYC).", "PBEsol states of a free atom in the DFT code (1 atoms): 16 s on 8 vCPUs (AMD EPYC).", "PBEsol points that settle a minimum, and its search for lower states, in the DFT code, 3 runs (81 atoms): 303 to 627 s each on 16 vCPUs (Intel Xeon, Intel Xeon 6975P-C).", "PBEsol points that settle a saddle, and its search for lower states, in the DFT code, 4 runs (81 atoms): 530 to 599 s each on 16 vCPUs (Intel Xeon, Intel Xeon 6975P-C).", "RPBE relaxation of a bulk metal in the DFT code (1 atoms): 6 s on 8 vCPUs (AMD EPYC).", "RPBE relaxation of a clean slab, 2 runs (80 atoms): 34 to 230 s each on 16 vCPUs (AMD EPYC).", "RPBE single point of a clean slab, with the search for lower states, in the DFT code (80 atoms): 323 s on 16 vCPUs (AMD EPYC).", "RPBE states of a free atom in the DFT code (1 atoms): 24 s on 8 vCPUs (AMD EPYC).", "RPBE points that settle a minimum, and its search for lower states, in the DFT code, 3 runs (81 atoms): 379 to 1,577 s each on 16 vCPUs (AMD EPYC, Intel Xeon).", "RPBE points that settle a saddle, and its search for lower states, in the DFT code, 4 runs (81 atoms): 353 to 655 s each on 16 vCPUs (Intel Xeon, Intel Xeon 6975P-C)."]}